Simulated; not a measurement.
{"fragment": "Al(CH3O)", "formula": "AlCH3O", "face": "Al₃Ta(110)", "about": "Part of a network of reactions for the thermal atomic layer deposition of Al3Ta on itself. The slab was cut from the crystal at rev-vdW-DF2's lattice (a = 3.846, c = 8.550 Å), and is 8.1 Å thick, with its lowest 57% of atoms held and Al outermost. In rev-vdW-DF2 it had the lowest surface energy of 23 endings of 9 low-index faces that aren't polar, each in its smallest cell, at chemical potentials midway between those of the film's equilibria with its two neighbouring solids. In rev-vdW-DF2's tests of this slab with Cl, CO and an adatom, a finer k-mesh than the energies' moved an energy of adsorption by up to 0.01 eV (0.7%), a wider cell (where the site was the same) by 0.01 eV (0.6%), and more held layers by 0.04 eV (2.3%), where the percentages are of those energies' mean size.", "method": "Plane-wave PAW DFT. rev-vdW-DF2 made the structures and vibrations, from starts that learned potentials proposed, and r²SCAN+rVV10, optB88-vdW and RPBE are single points on those structures. optB88-vdW is close kin to rev-vdW-DF2, so their agreement shows little, and RPBE has no dispersion, so it binds large fragments too weakly. A star marks what is adsorbed. Each fragment is alone in its cell on a clean face, where a film that grows is crowded and rough. Energies are electronic, with no zero-point energy unless they say so. The slab is Al66Ta18, with its lowest 48 atoms held, in a cell of 1.40 nm² by 25 Å, with a dipole correction. Its k-mesh is 2×2 shifted for structures and 3×3 for energies, which are extrapolated from a Gaussian smearing of 0.2 eV. Each energy had a search for lower electronic states. rev-vdW-DF2's also tested for a magnet, and the other methods have spin only where it found one. Free molecules and solids were relaxed in rev-vdW-DF2 too, in cells and meshes of their own, and each method has one cutoff for them and the slab. Atoms count as bonded within 1.22 times the sum of their covalent radii plus 0.1 Å, and hollows of different stacking aren't told apart. Wavenumbers are with the slab held still, so by the reduced mass the stretch of a bond to one of its atoms is too low, by up to about half where that atom is much the lighter.", "search": "The learned potential PET-MAD relaxed 112 starts, which were made by docking it at random sites. It then tried 64 changes to the lowest. Another learned potential relaxed 144 more starts. DFT relaxed 5 of the proposed structures.", "known_errors": ["Against 9 binding energies of H, O and small molecules on Ru, Rh and Ir, derived from measurements, the mean absolute error was 0.33 eV (29% of the mean size) in rev-vdW-DF2, 0.49 (43%) in r²SCAN+rVV10, 0.33 (29%) in optB88-vdW and 0.29 (25%) in RPBE. In rev-vdW-DF2, all of them were too strong. RPBE's error is mostly that of NH₃ and two alkanes, which it binds too weakly or not at all. In rev-vdW-DF2, 7 differences between them of over 0.2 eV (0.61 on average) were 25% off, and 100% had the right sign. So rev-vdW-DF2 missed our pass mark (0.2 eV and 25%, with differences under 50% off and 85% right in sign). Trends between faces are barely tested. No measured case had a halogen, a precursor or a large ligand, or was on Mo or a compound.", "In all 26 whole reactions that were checked against tabulated enthalpies (of metal halides, carbonyls and RuO₄), all four methods put the way from the gaseous precursor to the film too far uphill, by a mean 1.6 to 1.9 eV a molecule (47% to 57% of the mean size). Their spread doesn't show this error, and how it's shared among the steps is unknown.", "A random 75 early fragments were searched again, about three times as hard and from another seed. In rev-vdW-DF2 that found a state over 0.1 eV lower (3% of a mean formation energy) in 6 of them, by at most 0.8 eV. The larger ones among them had had about 50 to 65 starts on PET-MAD, where later ones have 112."], "first_starts_that_became_something_else_on_PET-MAD": {"Al* + CH3O*": 1}, "formation_energy_eV": {"reaction": "Al(solid) + CH4(g) + H2O(g) → Al(CH3O)* + 1.5 H2(g)", "rev-vdW-DF2": 0.12, "r²SCAN+rVV10": 0.25, "optB88-vdW": -0.04, "RPBE": 0.81, "range": "0.85 eV, 279% of their mean size (0.29 eV without RPBE)", "signs": "differ"}, "in_rev-vdW-DF2": {"bonded": "Al to 4 Al and 1 Ta; O to 1 Al", "bonds_to_the_slab_Å": {"Al1–Al(s)": [2.48, 2.75, 2.95, 2.96], "Al1–Ta(s)": [2.63], "O6–Al(s)": [1.97]}, "own_bonds_Å": {"C2–H3": 1.1, "C2–H4": 1.1, "C2–H5": 1.1, "Al1–O6": 1.85, "C2–O6": 1.44}, "bader_charge_e": -0.33, "bader_charges_e": {"Al1": 0.62, "C2": 0.46, "H3": 0.03, "H4": 0.01, "H5": 0.02, "O6": -1.46}, "work_function_eV": {"clean": 4.01, "with_it": 3.67}, "d_band_centre_of_the_bonded_atoms_when_clean_eV": 0.47, "largest_move_of_a_slab_atom_Å": 0.61, "poses_and_their_eV_above_it_on_the_structures_mesh": [["Al to 4 Al and 1 Ta; O to 1 Al", 0.0], ["Al to 5 Al; O to 1 Al", 0.05]], "structure_Å": "Al1 0.00 0.00 1.15; C2 1.37 -1.87 3.03; H3 1.44 -2.96 3.18; H4 2.38 -1.47 2.86; H5 0.94 -1.40 3.92; O6 0.52 -1.61 1.89; Ta(s) -0.80 -0.37 -1.33; Al(s) 1.93 -0.26 -1.08; Al(s) 0.62 -2.47 0.12; Al(s) -2.03 1.81 -0.01; Al(s) 0.75 2.25 0.41"}, "run_times": ["a search for a fragment's poses with the learned potential PET-MAD (90 atoms): 589 s on 16 vCPUs (Intel Xeon).", "relaxations with a learned potential, and not DFT (90 atoms): 28 s on one shared H100.", "rev-vdW-DF2 relaxation of a slab, 6 runs (84 to 90 atoms): 35 to 1,339 s each on 16 vCPUs (AMD EPYC, Intel Xeon).", "rev-vdW-DF2 single point on a slab, with a search for lower electronic states, 4 runs (84 to 90 atoms): 18 to 314 s each on 16 vCPUs (AMD EPYC, Intel Xeon).", "r²SCAN+rVV10 single point on a slab, with a search for lower electronic states, 2 runs (84 to 90 atoms): 126 to 146 s each on 16 vCPUs (AMD EPYC).", "optB88-vdW single point on a slab, with a search for lower electronic states, 2 runs (84 to 90 atoms): 29 to 53 s each on 16 vCPUs (AMD EPYC).", "RPBE single point on a slab, with a search for lower electronic states, 2 runs (84 to 90 atoms): 28 to 38 s each on 16 vCPUs (AMD EPYC).", "rev-vdW-DF2 force constants of an adsorbate by finite differences in the DFT code (90 atoms): 669 s on 16 vCPUs (Intel Xeon)."]}